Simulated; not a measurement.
{"formula": "CaGe4O9", "space_group": "C2", "property": "point defect", "of": {"defect": "La on Ca's site"}, "method": {"name": "HSE06 supercell at one k-point, with the atoms held where r²SCAN left them after a search in PBEsol, and corrected for its size", "program": "VASP 6.6.1, with our DFT code for the band gap and the permittivities, and pydefect 0.10.1 for the correction", "known_error": "Twenty donors' levels were 0.13 eV from measured ones on average, but the eight deeper than 0.1 eV were 0.3 off and the worst 1.2."}, "notes": ["Charges from +1 to −1 were calculated, in a supercell of 70 atoms whose images lie 10.1 Å apart. There, at one mean-value k-point, away from Γ, VASP relaxed eleven defect structures with PBEsol, and then, with r²SCAN, the best at each charge that the defect held. A relaxation stops, often at its first step in the second functional, once it is predicted to gain under 4 meV more in the first or 8 meV in the second, and that gain is counted. One that runs out of steps may have up to 50 meV left. The size correction (after Kumagai and Oba) uses a static permittivity of 11.2 to 12.0 by axis.", "VASP then ran HSE06 on four of the defect's structures and on the perfect cell, with the atoms held. Those are the states that were stable in r²SCAN or might become so, with any other spin that lay lowest in PBEsol but that neither of the two could hold, and the hybrid hasn't tested any other charge. The valence-band top is the perfect cell's highest level, moved by r²SCAN's step from its k-point to the true top, and the gap of 5.2 eV is HSE06's by our DFT code.", "This La has its usual valence at a charge of +1, so at −1 the last electrons may be trapped on the host's atoms beside it. Only the nearest neighbours are listed, so longer bonds may be left out.", "The remaining notes are on the crystal's structure and ground state.", "The gap in r²SCAN is typically 20 to 30% too narrow, by our tests."], "caution": "Some of these results are doubtful; see the notes after them.", "structure": {"cell": {"a": 7.208, "b": 11.119, "c": 4.715, "beta": 116.13}, "sites": [["Ca", "2a", 0, 0, 0], ["Ge", "2a", 0, 0.6865, 0], ["Ge", "2b", 0, 0.5105, 0.5], ["Ge", "4c", 0.2249, 0.286, 0.3173], ["O", "2a", 0, 0.2295, 0], ["O", "4c", 0.1051, 0.8168, 0.8467], ["O", "4c", 0.1441, 0.5718, 0.8755], ["O", "4c", 0.2017, 0.4211, 0.4918], ["O", "4c", 0.2218, 0.6731, 0.4023]], "relaxed_in": "r²SCAN", "starting_structure": "a calculated one from the Open Quantum Materials Database"}, "values": {"host_band_gap_eV": 5.17, "stable_charges": [1, -1], "transition_levels": [{"charges": "+1/-1", "above_valence_band_eV": 4.57, "below_conduction_band_eV": 0.6}]}, "ground_state": {"method": "r²SCAN", "program": "our DFT code", "energy_above_hull_meV_per_atom": 27, "magnetic_order": "none"}, "notes_on_the_results": {"notes": ["As the Fermi level rises through the gap, the defect's charge goes from +1 to −1. (+1/−1) lies 4.57 eV above the valence-band top and 0.60 eV below the conduction-band bottom. It takes more than one electron at once (negative U), and there the charge 0 lies 0.56 eV higher by a hydrogen-like estimate.", "Counting from the valence-band top, the study from r²SCAN's energies, in the same gap, has (+1/−1) at 4.46 eV.", "At a charge of +1, it has 7 O at 2.45 to 2.58 Å, where Ca had 7 O at 2.39 to 2.57 Å. At a charge of −1, it has 7 O at 2.35 to 2.67 Å, where Ca had 7 O at 2.39 to 2.57 Å (of which 1 O is now 2.87 Å away), and lies 0.5 Å off the site, and one O atom has moved 1.4 Å towards the defect's site.", "Where La has a partly filled d or f shell, its levels are less sure, since its structures and spins come from semilocal functionals, and a hybrid too can misplace such a shell. At a charge of −1 the extra electrons spread widely from each of the search's usual starting structures that settled in PBEsol, whose conduction band lies too low. So four distorted starting structures were relaxed again at a k-point where that band lies 0.73 eV higher. The lowest structure that kept those electrons localised was relaxed in r²SCAN at the usual k-point, and kept them there too.", "HSE06 often makes so wide a gap too narrow, by a few tenths of an eV or, in the widest, by over 2 eV, so levels may lie further from one edge or both than is given, and one just inside the true gap may be missed."]}, "run_times": {"this_property": ["Our DFT code, r²SCAN single point (14 atoms, 60 k-points): 13 s on 4 vCPUs (AMD EPYC).", "Our DFT code, HSE06 single point with band energies (14 atoms, 36 k-points, bands at 3 k-points): 48 s on 16 vCPUs (AMD EPYC).", "Our DFT code, r²SCAN single point with band energies (14 atoms, 105 k-points, bands at 4 k-points): 20 s on 4 vCPUs (AMD EPYC).", "Our DFT code, r²SCAN DFPT Γ-point phonons, permittivity and Born charges with their ground state (14 atoms, 60 k-points, further k-points of its own for the field's response): 36 s on 16 vCPUs (AMD EPYC).", "pydefect, finite-size charge corrections, 19 runs: 2 to 3 s each on 4 vCPUs, summing to 43 s.", "Its runs, timed or not, include those on the perfect crystal, and the semilocal search for the defect's structures."]}}